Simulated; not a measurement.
{"formula": "C12H16Cl3Cu3N4", "space_group": "P-1", "property": "relaxed structure and formation energy", "method": {"name": "r²SCAN+rVV10", "program": "dft", "known_error": "On molecular and organic crystals with hydrogen in our tests, none with a Hubbard U, it put 14 formation energies 0.1 eV per atom below their measured enthalpies, and made volumes 5% too small, on average. Its competing phases and elements may have used any of our builds. Put on one zero, their energies agreed within 0.13 meV per atom in nine of ten, but about one magnetic run in fifty ended in another state."}, "notes": ["The hull is built from a list of measured and predicted phases of these elements, in the same method. Most of those were relaxed by a learned potential and then loosely by DFT, which in a few left the potential's cell as it was.", "In our tests the cohesive energies of 22 transition metals missed by 0.4 eV per atom on average, and a compound carries its elements' errors in proportion.", "The formation energy leaves out zero-point energy, which matters with so much hydrogen.", "An organic compound can lie far above the hull and still keep, since its bonds change only over high barriers.", "The groups are judged by their atoms' distances, and leave out bonds to metals.", "A label such as N1 counts that element's sites, in the structure's order.", "The formation energy is relative to N₂ molecules, H₂ molecules, fcc Cu, graphite and Cl₂ molecules.", "Our list of phases has no other structure of this formula, so none was compared.", "r²SCAN binds monovalent Cu in halides too weakly against divalent Cu and the metal, by 0.3 to 0.5 eV for each Cu atom in our tests against measurement. So it makes the real CuCl, CuBr and CuI unstable, and halides with less Cu too stable.", "r²SCAN+rVV10 puts Cu's and Ag's filled d levels too high, so such a compound's gap is typically 0.6 to 1.1 eV too narrow, and can close."], "values": {"formation_energy_eV_per_atom": -0.172, "energy_above_hull_meV_per_atom": 209, "cohesive_energy_eV_per_atom": 4.52, "band_gap_eV": 1.28, "gap_is_direct": false, "least_direct_gap_eV": 1.29, "density_g_per_cm3": 2.13, "volume_Å3_per_atom": 10.52, "magnetic_order": "none", "covalent_groups_of_non_metals_per_formula_unit": {"C6H8N2": 2}, "dimensions_of_bonding": 1, "is_polar": false, "nearest_neighbours_Å": {"H–C": 1.08, "N–C": 1.34, "N–Cu": 1.91, "Cu–Cl": 2.24}, "neighbours": {"N1, N2, N3 and N4": "2 C at 1.34 to 1.35 Å (117 to 118° apart) and 1 Cu at 1.91 to 1.95 Å", "H1, H2, H3, H4, H5, H6, H7, H8, H9, H10, H11, H12, H13, H14, H15 and H16": "1 C at 1.08 to 1.10 Å", "Cu1 and Cu2": "1 N at 1.91 to 1.94 Å, 3 Cl (2 at 2.24 to 2.34 and 1 at 2.87 to 3.13 Å) and 1 Cu at 2.54 Å [CuNCl₃, with angles of 85 to 133°]", "Cu3": "2 N at 1.94 and 1.95 Å (137° apart) and 2 Cl at 2.35 and 2.53 Å [CuN₂Cl₂, with angles of 99 to 137°]", "C1, C2, C7 and C11": "1 H at 1.08 Å, 1 N at 1.35 Å and 1 C at 1.37 Å (N–C–C 122°)", "C3, C5, C8 and C12": "1 N at 1.34 to 1.35 Å and 2 C at 1.41 to 1.49 Å", "C4, C6, C9 and C10": "3 H at 1.09 to 1.10 Å and 1 C at 1.48 to 1.49 Å", "Cl1": "3 Cu (1 at 2.34, 1 at 2.35 and 1 at 3.13 Å, the nearest two 87° apart)", "Cl2": "2 Cu at 2.24 and 2.25 Å (69° apart)", "Cl3": "3 Cu (1 at 2.29, 1 at 2.53 and 1 at 2.87 Å, the nearest two 89° apart)"}, "shortest_distances_of_other_pairs_Å": {"Cu–C": 2.8}, "lowest_mixture_of_other_formulas": [{"formula": "NH4Cl", "space_group": "P-43m", "share_of_atoms": 0.474, "formation_energy_eV_per_atom": -0.706, "structure_is_from": "the Materials Project"}, {"formula": "C", "share_of_atoms": 0.309}, {"formula": "NH3", "space_group": "P2_13", "share_of_atoms": 0.105, "formation_energy_eV_per_atom": -0.365, "structure_is_from": "the Materials Project"}, {"formula": "Cu", "share_of_atoms": 0.079}, {"formula": "CH4", "space_group": "I-43m", "share_of_atoms": 0.033, "formation_energy_eV_per_atom": -0.258, "structure_is_from": "the Materials Project"}], "energy_above_that_mixture_meV_per_atom": 209}, "structure": {"cell": {"a": 6.995, "b": 9.04, "c": 12.876, "alpha": 83.22, "beta": 85.95, "gamma": 82.18}, "sites": [["N", "2i", 0.0407, 0.2327, 0.014], ["N", "2i", 0.1247, 0.8652, 0.152], ["N", "2i", 0.3711, 0.2371, 0.4469], ["N", "2i", 0.4039, 0.8463, 0.3802], ["H", "2i", 0.0773, 0.6847, 0.5222], ["H", "2i", 0.0928, 0.733, 0.3837], ["H", "2i", 0.1424, 0.0098, 0.8209], ["H", "2i", 0.1621, 0.5568, 0.898], ["H", "2i", 0.1843, 0.0928, 0.5225], ["H", "2i", 0.2051, 0.5578, 0.4399], ["H", "2i", 0.2872, 0.0904, 0.9733], ["H", "2i", 0.3188, 0.5073, 1.0031], ["H", "2i", 0.2859, 0.6496, 0.6833], ["H", "2i", 0.3724, 0.6463, 0.9006], ["H", "2i", 0.3493, 0.4998, 0.6073], ["H", "2i", 0.3851, 0.0186, 0.6763], ["H", "2i", 0.4456, 0.5985, 0.1482], ["H", "2i", 0.4833, 0.7834, 0.1675], ["H", "2i", 0.476, 0.2796, 0.9591], ["H", "2i", 0.4744, 0.4453, 0.3162], ["Cu", "2i", 0.1583, 0.2803, 0.1356], ["Cu", "2i", 0.2123, 0.2719, 0.329], ["Cu", "2i", 0.2386, 0.9346, 0.2687], ["C", "2i", 0.0608, 0.0883, 0.8699], ["C", "2i", 0.141, 0.1341, 0.953], ["C", "2i", 0.1427, 0.7162, 0.0091], ["C", "2i", 0.171, 0.6771, 0.4509], ["C", "2i", 0.2275, 0.7691, 0.091], ["C", "2i", 0.2546, 0.6, 0.9488], ["C", "2i", 0.3168, 0.1403, 0.528], ["C", "2i", 0.3508, 0.7453, 0.4591], ["C", "2i", 0.4036, 0.5951, 0.635], ["C", "2i", 0.4324, 0.7155, 0.1131], ["C", "2i", 0.4273, 0.0996, 0.613], ["C", "2i", 0.4637, 0.7036, 0.5465], ["Cl", "2i", 0.0135, 0.8984, 0.6642], ["Cl", "2i", 0.0955, 0.479, 0.2286], ["Cl", "2i", 0.4385, 0.1226, 0.1675]], "relaxed_in": "r²SCAN+rVV10", "before_relaxation": {"source": "a measured one from the Crystallography Open Database", "space_group": "P-1", "cell": {"a": 7.219, "b": 9.416, "c": 13.019, "alpha": 82.89, "beta": 85.62, "gamma": 81.97}, "sites": [["N", "2i", 0.0366, 0.2277, 0.0124], ["N", "2i", 0.1268, 0.8596, 0.1524], ["N", "2i", 0.3753, 0.2291, 0.4511], ["N", "2i", 0.4109, 0.8502, 0.3775], ["H", "2i", 0.098, 0.7045, 0.5055], ["H", "2i", 0.1209, 0.7369, 0.3845], ["H", "2i", 0.1262, 0.0314, 0.826], ["H", "2i", 0.1702, 0.598, 0.8905], ["H", "2i", 0.2091, 0.0979, 0.5294], ["H", "2i", 0.2106, 0.5887, 0.4399], ["H", "2i", 0.2569, 0.0995, 0.9634], ["H", "2i", 0.2785, 0.5238, 0.987], ["H", "2i", 0.2944, 0.6555, 0.6675], ["H", "2i", 0.3592, 0.6484, 0.9137], ["H", "2i", 0.3807, 0.5251, 0.6073], ["H", "2i", 0.3862, 0.0317, 0.6691], ["H", "2i", 0.4371, 0.6131, 0.1393], ["H", "2i", 0.4632, 0.7668, 0.1657], ["H", "2i", 0.4963, 0.2719, 0.9482], ["H", "2i", 0.4961, 0.4115, 0.3201], ["Cu", "2i", 0.1609, 0.2718, 0.1334], ["Cu", "2i", 0.214, 0.2652, 0.332], ["Cu", "2i", 0.2438, 0.9437, 0.2631], ["C", "2i", 0.0542, 0.0934, 0.8683], ["C", "2i", 0.1333, 0.1356, 0.9504], ["C", "2i", 0.1415, 0.7211, 0.0088], ["C", "2i", 0.1808, 0.6901, 0.4453], ["C", "2i", 0.2247, 0.7673, 0.0917], ["C", "2i", 0.2467, 0.6133, 0.9443], ["C", "2i", 0.3208, 0.136, 0.5313], ["C", "2i", 0.3576, 0.7533, 0.455], ["C", "2i", 0.4058, 0.6117, 0.6325], ["C", "2i", 0.4253, 0.714, 0.1141], ["C", "2i", 0.4269, 0.0968, 0.6154], ["C", "2i", 0.4655, 0.7147, 0.5432], ["Cl", "2i", 0.0055, 0.9006, 0.6629], ["Cl", "2i", 0.1136, 0.4634, 0.2266], ["Cl", "2i", 0.4388, 0.1177, 0.1622]]}}, "measured": ["Measured at an unlisted temperature: a = 7.219 Å, b = 9.416 Å, c = 13.019 Å, α = 82.89°, β = 85.62° and γ = 81.97° (Inorganic Chemistry, 2006; COD 4332721). The relaxed volume is 7.9% smaller. In the measured cell, the relaxed fractional coordinates put every atom but H within 0.19 Å of its measured place, and every H within 0.40 Å. A measured place of H is often rough, above all where it was found with X-rays, which hardly see H and put it too near the atom that it is bonded to."], "notes_on_the_results": {"notes": ["DFT reaches this structure both by itself and after a learned potential has taken the relaxation's first steps. No distortion of lower symmetry was looked for, except any that an order of spins or orbitals brings, so the crystal may be unstable against one.", "Its volume ends 8% smaller than in the measured structure from which it began. The calculation leaves out thermal and zero-point expansion.", "Through their 1 N and 3 Cl, Cu1 and Cu2 each share a face with 1 Cu, and an edge with 1 Cu. Through its 2 N and 2 Cl, Cu3 shares edges with 2 Cu. That count leaves out C.", "The strongest bonds, judged by their lengths, form chains, and the shortest contact between those is H–H at 2.28 Å. Between atoms other than H it is C–Cl at 3.19 Å.", "No moments survive from a start with parallel spins.", "The band gap is indirect, from a point near k = (0.06, 0.22, 0.28) to the zone-boundary point k = (0.5, 0, 0). The least direct gap lies at the zone-boundary point k = (0.5, 0, 0). Here k is in the reciprocal axes of the conventional cell."]}, "run_times": {"relaxation_and_ground_state": ["The learned potential PET-MAD, first guess at the structure, which DFT may not use (76 atoms): 72 s on 4 vCPUs (AMD EPYC).", "r²SCAN+rVV10 single point, 2 runs (76 atoms, 12 k-points, spin-polarised): 20 s each on 16 vCPUs (AMD EPYC).", "r²SCAN+rVV10 relaxation, 4 runs (76 atoms): from 17 s (18 k-points, 2 steps) to 68 s (12 k-points, 14 steps) on 16 vCPUs (AMD EPYC), summing to 2.4 min.", "r²SCAN+rVV10 single point with band energies, 2 runs (76 atoms, 18 k-points): 32 s (bands at 46 k-points) and 39 s (bands at 70 k-points) on 16 vCPUs (AMD EPYC).", "Together these used 73 vCPU-minutes."]}}